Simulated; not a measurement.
{"formula": "ZnAl4O7", "space_group": "C2/c", "property": "surface energy and band edges", "of": {"face": "(2 0 1)", "termination": "Al, with O at 0.69 Å, Al at 0.80 Å and 2 O at 1.01 Å beneath it as cut"}, "method": {"name": "r²SCAN on a slab, with HSE06 for the band edges that are marked so", "program": "dft", "known_error": "In our tests on ten faces, ionisation energies were on average 0.4 eV off in HSE06 and 0.8 in r²SCAN, and up to 1.1 and 1.7 too low (MgO), and seven faces' affinities 0.3 and 0.4 eV off on average, and up to 0.9 and 1.2; the surface energy is untested."}, "notes": ["The band edges are the crystal's own, and leave out the face's states in the gap.", "The cut isn't flat, but goes round some atoms.", "The cut breaks 12.0 Al–O (1.75 to 2.15 Å) and 2.4 Zn–O (1.98 Å) bonds per nm², for the two new faces together.", "The slab is bare and stoichiometric. A learned potential (PET-OMat) chose its cut and starting positions, from which r²SCAN relaxed it, with its middle held. A reconstruction may have been missed.", "The remaining notes are on the crystal's structure and ground state.", "The gap in r²SCAN is typically 20 to 30% too narrow, by our tests."], "caution": "Some of these results are doubtful; see the notes after them.", "structure": {"cell": {"a": 12.597, "b": 8.923, "c": 5.134, "beta": 109.3}, "sites": [["Zn", "4e", 0, 0.18, 0.25], ["Al", "8f", 0.1127, 0.4368, 0.6646], ["Al", "8f", 0.1564, 0.087, 0.8236], ["O", "4e", 0, 0.4706, 0.25], ["O", "8f", 0.108, 0.2434, 0.61], ["O", "8f", 0.1091, 0.0705, 0.1068], ["O", "8f", 0.1957, 0.4419, 0.0324]], "relaxed_in": "r²SCAN", "starting_structure": "a guess, made by putting other elements into another crystal's structure, and relaxing or resizing it with learned potentials", "slab": {"atoms": 144, "thickness_A": 19.6, "surface_cell": {"a": 8.92, "b": 10.36, "gamma": 115.5}}}, "values": {"surface_energy_J_per_m2": 1.28, "ionisation_energy_eV": 7.58, "electron_affinity_eV": 2.88, "ionisation_energy_hse06_eV": 8.4, "electron_affinity_hse06_eV": 2.55, "gap_at_face_eV": 4.17, "filled_surface_states_above_valence_top_eV": 0.13, "empty_surface_states_below_conduction_bottom_eV": 0.39, "tensile_surface_stress_averaged_over_directions_N_per_m": 2.3, "outer_atoms_move_out_from_slab_middle_A": {"Al": -1.31}}, "ground_state": {"method": "r²SCAN", "program": "dft", "energy_above_hull_meV_per_atom": 88, "magnetic_order": "none"}, "notes_on_the_results": {"notes": ["Relaxing forms new Al–O bonds of 1.77 Å in place of severed ones.", "It moves Al atoms by up to 1.7 Å, so the values are of a face that has rearranged, and may no longer end as it was cut.", "The surface stress isn't converged with thickness: a thinner slab gives 1.9 N/m."]}, "run_times": {"this_property": ["The learned potential PET-OMat, first guess at the structure, which DFT may not use (24 atoms): 13 s on 4 vCPUs (AMD EPYC).", "The learned potential PET-OMat, screening and relaxations of candidate slabs, 4 runs: from 2.0 min (at most 128 atoms, 1 face) to 10 min (at most 128 atoms, 14 faces) on 16 vCPUs (AMD EPYC), summing to 20 min.", "r²SCAN relaxation in a fixed cell, 6 runs (cell with vacuum): from 18 s (96 atoms, 4 k-points, 5 steps) to 57 s (144 atoms, 4 k-points, 6 steps) on 16 vCPUs (AMD EPYC), summing to 3.0 min.", "r²SCAN single point, 9 runs (cell with vacuum): from 11 s (48 atoms, 6 k-points) to 49 s (144 atoms, 6 k-points) on 16 vCPUs (AMD EPYC), summing to 3.1 min.", "r²SCAN single point, 3 runs (24 atoms): from 14 s to 17 s (both of those: 48 k-points) on 4 vCPUs (AMD EPYC), summing to 46 s.", "r²SCAN single point with band energies, 3 runs (cell with vacuum): from 43 s (72 atoms, 12 k-points, bands at 29 k-points) to 1.8 min (144 atoms, 6 k-points, bands at 17 k-points) on 16 vCPUs, summing to 3.3 min.", "r²SCAN single point with band energies, 2 runs (24 atoms, bands at 1 k-point): 8 s (30 k-points) and 9 s (36 k-points) on 4 vCPUs (AMD EPYC).", "HSE06 single point with band energies (24 atoms, 30 k-points, bands at 2 k-points): 23 s on 16 vCPUs (AMD EPYC).", "HSE06 single point, 3 runs (cell with vacuum): from 35 s (48 atoms, 6 k-points) to 1.9 min (96 atoms, 4 k-points) on 16 vCPUs, summing to 3.3 min.", "Together these used 8.9 vCPU-hours.", "These runs were for 3 cuts of its faces together."]}}